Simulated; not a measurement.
{"formula": "Sb2O3", "space_group": "Pccn", "property": "effective masses", "method": {"name": "r²SCAN without spin–orbit coupling or phonons, as the bare bands' conductivity masses, averaged over each edge's carriers at 300 K", "program": "The DFT code and BoltzTraP2 26.3.1", "known_error": "In our tests against HSE06 with spin–orbit coupling, r²SCAN's mean masses were 8% off for the electrons of 12 semiconductors and 13% off for the holes of nine, which were mostly too light."}, "notes": ["A carrier's mass is the harmonic mean over directions.", "The distance to the next band is the least at one k-point, among the states within 0.1 eV of the edge.", "The remaining notes are on the crystal's structure and ground state.", "The gap in r²SCAN is typically 20 to 30% too narrow, by our tests."], "structure": {"cell": {"a": 5.029, "b": 12.519, "c": 5.438}, "sites": [["Sb", "8e", 0.0465, 0.1274, 0.1786], ["O", "4c", 0.25, 0.25, 0.0247], ["O", "8e", 0.152, 0.0592, 0.8567]], "relaxed_in": "r²SCAN", "starting_structure": "a measured one from the Crystallography Open Database"}, "values": {"electron_mass_mₑ": 0.58, "electron_masses_by_direction_mₑ": {"along a": 0.54, "along b": 0.55, "along c": 0.65}, "electron_density_of_states_mass_mₑ": 0.86, "effective_density_of_conduction_states_at_300_K_per_cm3": 2e+19, "conduction_bottom_at": "Γ", "distance_to_the_next_conduction_band_eV": 0.0, "hole_mass_mₑ": 1.3, "hole_masses_by_direction_mₑ": {"along b": 0.94, "along a": 1.4, "along c": 1.6}, "hole_density_of_states_mass_mₑ": 1.2, "effective_density_of_valence_states_at_300_K_per_cm3": 3.2e+19, "valence_top_at": "Γ", "distance_to_the_next_valence_band_eV": 0.11}, "ground_state": {"method": "r²SCAN", "program": "dft", "energy_above_hull_meV_per_atom": 0, "magnetic_order": "none"}, "notes_on_the_results": {"notes": ["Two bands meet at the conduction bottom."]}, "run_times": {"this_property": ["r²SCAN single point with band energies, 6 runs (20 atoms, 36 k-points): from 7 s (bands at 32 k-points) to 23 s (bands at 320 k-points) on 16 vCPUs (AMD EPYC), summing to 89 s.", "BoltzTraP2, band interpolation and Boltzmann transport (20 atoms, 5 bands, 347 irreducible k-points): 8 s on 4 vCPUs (AMD EPYC).", "Together these used 24 vCPU-minutes."]}}